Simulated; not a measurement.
{"formula": "V6GaSn", "space_group": "Pm-3", "property": "electric field gradients and quadrupole couplings", "method": {"name": "r²SCAN", "program": "dft", "known_error": "In our tests on 74 crystals, none a known magnet or with a U, 83 quadrupole couplings lay typically 10% from the measured ones, but small ones can be far off, and in four salts with nearly degenerate d orbitals Fe's Mössbauer splittings were mostly 1.6 to 3 times too large."}, "notes": ["The gradients are for atoms at rest. Vzz is the tensor's principal value of largest size. A coupling is the size of eQVzz/h, for the isotope's tabulated quadrupole moment Q (Stone, IAEA, INDC(NDS)-0833, 2021).", "Spin–orbit coupling is left out, which can move the gradients at and beside Sn. In our tests it moved some heavy elements' by next to nothing, and Bi's in Bi₂Se₃ by over half.", "The gradients are those of the magnetic state, whose order, uneven filling of the orbitals or slight distortion can give a site a gradient or an asymmetry that the structure's symmetry forbids. Where it makes a site's atoms differ, the largest is given. An NQR line leaves out the hyperfine field of that order, which would split it.", "The remaining notes are on the crystal's structure and ground state.", "r²SCAN can give a metal moments that are too large, or that the real one lacks, and can choose the wrong order."], "caution": "Some of these results are doubtful; see the notes after them.", "values": {"sites": {"V": {"Vzz_1e21_V_per_m2": -1.58, "asymmetry": 0.66, "Vzz_axis": "at 42° to its shortest bond (to V)", "isotope": "51V", "quadrupole_coupling_size_MHz": 1.99, "highest_NQR_line_MHz": 0.406}, "Ga": {"Vzz_1e21_V_per_m2": 1.17, "asymmetry": 0.0, "isotope": "69Ga", "quadrupole_coupling_size_MHz": 4.82, "highest_NQR_line_MHz": 2.41}, "Sn": {"Vzz_1e21_V_per_m2": 1.57, "asymmetry": 0.0}}}, "structure": {"cell": {"a": 4.927}, "sites": [["V", "6f", 0.2433, 0, 0.5], ["Ga", "1a", 0, 0, 0], ["Sn", "1b", 0.5, 0.5, 0.5]], "relaxed_in": "r²SCAN", "starting_structure": "a calculated one from the Materials Project"}, "ground_state": {"method": "r²SCAN", "program": "dft", "energy_above_hull_meV_per_atom": 35, "magnetic_order": "antiferromagnetic"}, "notes_on_the_results": {"notes": ["By Löwdin's projections, V's d orbitals hold 3.97 electrons, and dxy + dx²−y² − (dxz + dyz)/2 − dz² is −0.17, with z along the axis of Vzz. These counts move charge from anions to cations, so they compare only between sites with like neighbours, and to about 0.03 electron. A positive imbalance makes Vzz more positive, but uneven p orbitals, which aren't counted, often outweigh it.", "At Ga and Sn, a coarser mesh of k-points may change the gradient by up to a quarter, or by 0.04 × 10²¹ V/m² where it is small.", "The remaining notes are on the crystal's structure and ground state.", "In its magnetic order, a distortion strains the crystal by up to 0.6% and shifts atoms by up to 0.05 Å, which is averaged out in the structure that is given."]}, "run_times": {"this_property": ["r²SCAN single point with electric field gradients, 2 runs (8 atoms, spin-polarised): 95 s (1,458 k-points) and 3.1 min (3,456 k-points) on 16 vCPUs (AMD EPYC).", "r²SCAN single point (8 atoms, 686 k-points, spin-polarised): 55 s on 16 vCPUs (AMD EPYC).", "Together these used 90 vCPU-minutes."]}}